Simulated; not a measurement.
{"series": "Ions by the loss of Br from AsF₃₋ₙBrₙ, in the gas", "what_changes": "the number of F ligands that Br replaces, n", "about": "These values are gathered from the members' own records, and the series may have further members that aren't given here. A pair of members is compared in the methods that have both. The methods disagree on it if two put it in opposite orders, each by more than any stated margin, and it's otherwise too close to tell if one is within that margin. Signs are counted likewise. A percentage is null where the mean size is within the margin. Agreement between methods doesn't show that they're right.", "quantities": [{"quantity": "the threshold at 0 K of dissociative attachment, with the electron on what is lost, in eV", "methods_and_checks": ["A threshold is the least energy that an electron has to bring for the parts at rest, with no barrier or resonance calculated, and a negative one means that the step gives out energy. Single points in PySCF, in a triple-zeta basis with diffuse functions (quadruple zeta for CCSD(T)), on ωB97X-D3(BJ) structures, with a shared spin–orbit shift and, unless the value is vertical, zero-point energy. A member may never have been made. Each ion has the lowest form that any start reached. Other isomers weren't searched for, and may lie lower. Thresholds of attachment aren't checked against measurements."], "members": [{"member": "e⁻ + AsF2Br → AsF2 + Br⁻", "ωB97M-V": -0.46, "PBE0-D3(BJ)": -0.37, "r²SCAN-D4": -0.37, "B2GP-PLYP-D3(BJ)": -0.42, "CCSD(T)": -0.44}, {"member": "e⁻ + AsFBr2 → AsFBr + Br⁻", "ωB97M-V": -0.63, "PBE0-D3(BJ)": -0.54, "r²SCAN-D4": -0.56, "B2GP-PLYP-D3(BJ)": -0.57, "CCSD(T)": -0.61}, {"member": "e⁻ + AsBr3 → AsBr2 + Br⁻", "ωB97M-V": -0.79, "PBE0-D3(BJ)": -0.69, "r²SCAN-D4": -0.74, "B2GP-PLYP-D3(BJ)": -0.71, "CCSD(T)": -0.78}], "agreement": {"margin": 0.05, "all methods": {"on_each_member's_sign": {"agree": 3, "disagree": 0}, "on_each_pair's_order": {"agree": 3, "disagree": 0}}, "PBE0-D3(BJ) against ωB97M-V": {"on_each_member's_sign": {"agree": 3, "disagree": 0}, "on_each_pair's_order": {"agree": 3, "disagree": 0}, "mean_difference": 0.0933, "mean_absolute_difference_as_percent_of_the_mean_size": 14.9, "mean_absolute_difference_in_changes_between_members_as_percent_of_their_mean_size": 3.0}, "r²SCAN-D4 against ωB97M-V": {"on_each_member's_sign": {"agree": 3, "disagree": 0}, "on_each_pair's_order": {"agree": 3, "disagree": 0}, "mean_difference": 0.07, "mean_absolute_difference_as_percent_of_the_mean_size": 11.2, "mean_absolute_difference_in_changes_between_members_as_percent_of_their_mean_size": 12.1}, "B2GP-PLYP-D3(BJ) against ωB97M-V": {"on_each_member's_sign": {"agree": 3, "disagree": 0}, "on_each_pair's_order": {"agree": 3, "disagree": 0}, "mean_difference": 0.06, "mean_absolute_difference_as_percent_of_the_mean_size": 9.6, "mean_absolute_difference_in_changes_between_members_as_percent_of_their_mean_size": 12.1}, "CCSD(T) against ωB97M-V": {"on_each_member's_sign": {"agree": 3, "disagree": 0}, "on_each_pair's_order": {"agree": 3, "disagree": 0}, "mean_difference": 0.0167, "mean_absolute_difference_as_percent_of_the_mean_size": 2.7, "mean_absolute_difference_in_changes_between_members_as_percent_of_their_mean_size": 3.0}}}, {"quantity": "the threshold at 0 K of dissociative ionisation, in eV", "methods_and_checks": ["A threshold is the least energy that an electron has to bring for the parts at rest, with no barrier or resonance calculated, and a negative one means that the step gives out energy. Single points in PySCF, in a triple-zeta basis with diffuse functions (quadruple zeta for CCSD(T)), on ωB97X-D3(BJ) structures, with a shared spin–orbit shift and, unless the value is vertical, zero-point energy. A member may never have been made. Each ion has the lowest form that any start reached. Other isomers weren't searched for, and may lie lower. The check that follows covers only the members that are marked as within it. On 16 measured thresholds of dissociative ionisation (of halomethanes, three hydrides and three carbonyls), ωB97M-V is off by a mean of 0.25 eV (2.1%), which passes the limit of 3% that was set beforehand, as do its trends."], "members": [{"member": "e⁻ + AsF2Br → AsF2⁺ + Br + 2 e⁻", "ωB97M-V": 11.79, "PBE0-D3(BJ)": 12.04, "r²SCAN-D4": 12.11, "B2GP-PLYP-D3(BJ)": 11.87, "CCSD(T)": 11.84}, {"member": "e⁻ + AsFBr2 → AsFBr⁺ + Br + 2 e⁻", "ωB97M-V": 11.26, "PBE0-D3(BJ)": 11.44, "r²SCAN-D4": 11.48, "B2GP-PLYP-D3(BJ)": 11.3, "CCSD(T)": 11.29}, {"member": "e⁻ + AsBr3 → AsBr2⁺ + Br + 2 e⁻", "ωB97M-V": 10.85, "PBE0-D3(BJ)": 10.98, "r²SCAN-D4": 10.98, "B2GP-PLYP-D3(BJ)": 10.87, "CCSD(T)": 10.86}], "agreement": {"margin": 0.05, "all methods": {"on_each_member's_sign": {"agree": 3, "disagree": 0}, "on_each_pair's_order": {"agree": 3, "disagree": 0}}, "PBE0-D3(BJ) against ωB97M-V": {"on_each_member's_sign": {"agree": 3, "disagree": 0}, "on_each_pair's_order": {"agree": 3, "disagree": 0}, "mean_difference": 0.187, "mean_absolute_difference_as_percent_of_the_mean_size": 1.7, "mean_absolute_difference_in_changes_between_members_as_percent_of_their_mean_size": 12.8}, "r²SCAN-D4 against ωB97M-V": {"on_each_member's_sign": {"agree": 3, "disagree": 0}, "on_each_pair's_order": {"agree": 3, "disagree": 0}, "mean_difference": 0.223, "mean_absolute_difference_as_percent_of_the_mean_size": 2.0, "mean_absolute_difference_in_changes_between_members_as_percent_of_their_mean_size": 20.2}, "B2GP-PLYP-D3(BJ) against ωB97M-V": {"on_each_member's_sign": {"agree": 3, "disagree": 0}, "on_each_pair's_order": {"agree": 3, "disagree": 0}, "mean_difference": 0.0467, "mean_absolute_difference_as_percent_of_the_mean_size": 0.4, "mean_absolute_difference_in_changes_between_members_as_percent_of_their_mean_size": 6.4}, "CCSD(T) against ωB97M-V": {"on_each_member's_sign": {"agree": 3, "disagree": 0}, "on_each_pair's_order": {"agree": 3, "disagree": 0}, "mean_difference": 0.03, "mean_absolute_difference_as_percent_of_the_mean_size": 0.3, "mean_absolute_difference_in_changes_between_members_as_percent_of_their_mean_size": 4.3}}}, {"quantity": "the threshold at 0 K of dissociative attachment, with the electron on what remains, in eV", "methods_and_checks": ["A threshold is the least energy that an electron has to bring for the parts at rest, with no barrier or resonance calculated, and a negative one means that the step gives out energy. Single points in PySCF, in a triple-zeta basis with diffuse functions (quadruple zeta for CCSD(T)), on ωB97X-D3(BJ) structures, with a shared spin–orbit shift and, unless the value is vertical, zero-point energy. A member may never have been made. Each ion has the lowest form that any start reached. Other isomers weren't searched for, and may lie lower. Thresholds of attachment aren't checked against measurements."], "members": [{"member": "e⁻ + AsF2Br → AsF2⁻ + Br", "ωB97M-V": 1.62, "PBE0-D3(BJ)": 1.82, "r²SCAN-D4": 1.93, "B2GP-PLYP-D3(BJ)": 1.73, "CCSD(T)": 1.68}, {"member": "e⁻ + AsFBr2 → AsFBr⁻ + Br", "note": "The methods disagree on the spin of AsFBr⁻: the triplet is lower in r²SCAN-D4, by up to 0.04 eV. The relaxed AsFBr⁻ is taken as the singlet in every method.", "ωB97M-V": 1.03, "PBE0-D3(BJ)": 1.26, "r²SCAN-D4": 1.36, "B2GP-PLYP-D3(BJ)": 1.17, "CCSD(T)": 1.06}, {"member": "e⁻ + AsBr3 → AsBr2⁻ + Br", "note": "The methods disagree on the spin of AsBr2⁻: the triplet is lower in PBE0-D3(BJ) and r²SCAN-D4, by up to 0.12 eV. The relaxed AsBr2⁻ is taken as the singlet in every method.", "ωB97M-V": 0.53, "PBE0-D3(BJ)": 0.78, "r²SCAN-D4": 0.85, "B2GP-PLYP-D3(BJ)": 0.69, "CCSD(T)": 0.53}], "agreement": {"margin": 0.05, "all methods": {"on_each_member's_sign": {"agree": 3, "disagree": 0}, "on_each_pair's_order": {"agree": 3, "disagree": 0}}, "PBE0-D3(BJ) against ωB97M-V": {"on_each_member's_sign": {"agree": 3, "disagree": 0}, "on_each_pair's_order": {"agree": 3, "disagree": 0}, "mean_difference": 0.227, "mean_absolute_difference_as_percent_of_the_mean_size": 21.4, "mean_absolute_difference_in_changes_between_members_as_percent_of_their_mean_size": 4.6}, "r²SCAN-D4 against ωB97M-V": {"on_each_member's_sign": {"agree": 3, "disagree": 0}, "on_each_pair's_order": {"agree": 3, "disagree": 0}, "mean_difference": 0.32, "mean_absolute_difference_as_percent_of_the_mean_size": 30.2, "mean_absolute_difference_in_changes_between_members_as_percent_of_their_mean_size": 1.8}, "B2GP-PLYP-D3(BJ) against ωB97M-V": {"on_each_member's_sign": {"agree": 3, "disagree": 0}, "on_each_pair's_order": {"agree": 3, "disagree": 0}, "mean_difference": 0.137, "mean_absolute_difference_as_percent_of_the_mean_size": 12.9, "mean_absolute_difference_in_changes_between_members_as_percent_of_their_mean_size": 4.6}, "CCSD(T) against ωB97M-V": {"on_each_member's_sign": {"agree": 3, "disagree": 0}, "on_each_pair's_order": {"agree": 3, "disagree": 0}, "mean_difference": 0.03, "mean_absolute_difference_as_percent_of_the_mean_size": 2.8, "mean_absolute_difference_in_changes_between_members_as_percent_of_their_mean_size": 5.5}}}]}